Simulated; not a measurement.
{"formula": "PbBiO2F", "space_group": "P3m1", "property": "spin–orbit splittings at the band edges", "method": {"name": "r²SCAN with spin–orbit coupling", "program": "dft", "known_error": "In our tests on 11 semiconductors with no atom heavier than tellurium, r²SCAN's split-off energies were typically 5% under the measured ones (in Carrier and Wei, arXiv:cond-mat/0403409), while its gaps are usually too narrow, and its spin splittings have had only one test against measurement (Sakano et al., arXiv:1205.3005)."}, "notes": ["The bands, and so the gap, were made self-consistent with spin–orbit coupling, with no atom moved.", "Coordinates of k are in the reciprocal axes of the conventional cell.", "The remaining notes are on the crystal's structure and ground state.", "Without spin–orbit coupling, a wide gap in r²SCAN+rVV10 of an oxide of Bi is typically within about 10% of the measured edge of absorption.", "With spin–orbit coupling a gap in r²SCAN+rVV10 is usually too narrow, so it needn't be nearer the real one than the gap without."], "values": {"r²SCAN_gap_without_the_coupling_eV": 2.55, "r²SCAN_gap_with_the_coupling_eV": 2.38, "valence_top_at": "Γ", "conduction_bottom_at": "near k = (0.47, 0, 0.48)", "valence_spin_splitting_meV": 0, "valence_spin_splitting_coefficient_α_eV_Å": "under 0.05", "conduction_spin_splitting_meV": 48, "conduction_spin_splitting_coefficient_α_eV_Å": 0.5}, "structure": {"cell": {"a": 3.955, "c": 6.118}, "sites": [["Pb", "1a", 0, 0, 0], ["Bi", "1b", "1/3", "2/3", 0.4772], ["O", "1a", 0, 0, 0.3899], ["O", "1b", "1/3", "2/3", 0.1262], ["F", "1c", "2/3", "1/3", 0.6965]], "relaxed_in": "r²SCAN+rVV10", "starting_structure": "a calculated one from the Materials Project"}, "ground_state": {"method": "r²SCAN+rVV10", "program": "dft", "energy_above_hull_meV_per_atom": 29, "magnetic_order": "none"}, "notes_on_the_results": {"notes": ["Without the coupling, neither edge is a threefold level that lies clear of the other bands, so no split-off energy is given.", "Spins at the valence edge: the band's two branches lie within 1 meV of each other. Near Γ they have no splitting that is linear in k, or one with a coefficient under 0.05 eV Å.", "Spins at the conduction edge: the band's two branches lie 48 meV apart. The edge lies 0.052 Å⁻¹ from L, where time reversal makes them meet, and 12 meV lower than the band there. Near L they part by 2αk, with a linear coefficient α of 0.50 eV Å roughly along [2 1 1], 0.26 along [0 1 0], and next to nothing at right angles to both. The spins mix Rashba's pattern with Dresselhaus's. Their component along any one axis makes up at most 80% of their squared length, with each direction of k weighted by its splitting squared. The points that are equivalent to it, or nearly, have other axes, and over them all the share is 50%.", "The remaining notes are on the crystal's structure and ground state.", "The crystal's relaxation began in space group Cm with 5 atoms in the primitive cell, and ended within 0.03 Å of the higher symmetry of space group P3m1."]}, "run_times": {"this_property": ["r²SCAN single point, 2 runs (5 atoms): 3 s (120 k-points) and 7 s (432 k-points) on 4 vCPUs (AMD EPYC).", "r²SCAN single point with band energies, 2 runs (5 atoms, 120 k-points): 4 s (bands at 44 k-points) and 8 s (bands at 195 k-points) on 4 vCPUs (AMD EPYC).", "r²SCAN+SOC single point with band energies (5 atoms, 120 k-points, with a search for the band edges): 27 s on 16 vCPUs (AMD EPYC).", "Together these used 8.7 vCPU-minutes."]}}